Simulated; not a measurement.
{"formula": "Mg6Ga5Sn", "space_group": "Immm", "property": "relaxed structure and formation energy", "method": {"name": "r²SCAN", "program": "dft", "known_error": "On alloys and other crystals with few anions or none in our tests, it missed measured formation enthalpies by 0.05 eV per atom and volumes by 1.5% on average. Its competing phases and elements may have used any of our builds. Put on one zero, their energies agreed within 0.13 meV per atom in nine of ten, but about one magnetic run in fifty ended in another state."}, "notes": ["A learned potential took the relaxation's first steps, and DFT finished it. No distortion of lower symmetry was looked for, except any that an order of spins or orbitals brings, so the crystal may be unstable against one.", "The values with spin–orbit coupling rest on a further run, with no atom moved. All the others leave it out.", "The hull is built from a list of measured and predicted phases of these elements, in the same method. Most of those were relaxed by a learned potential and then loosely by DFT, which in a few left the potential's cell as it was.", "The states at the Fermi level are averaged over about 0.1 eV.", "A label such as Mg1 counts that element's sites, in the structure's order.", "The formation energy is relative to hcp Mg, α-Ga and grey Sn.", "r²SCAN puts grey tin, the reference for Sn, about 0.1 eV per atom too far below white tin, the metal (against the real difference in Mehl et al., arXiv:2010.07168). So a metal's formation energy can be about 0.1 eV too high for each Sn atom, as our fit to measured intermetallics also finds, with a wide scatter. That changes its energy above the hull only where elemental Sn is a competing phase."], "structure": {"cell": {"a": 4.32, "b": 8.233, "c": 12.995}, "sites": [["Mg", "4g", 0, 0.2334, 0], ["Mg", "8l", 0, 0.258, 0.3312], ["Ga", "2b", 0, 0.5, 0.5], ["Ga", "4i", 0, 0, 0.1704], ["Ga", "4j", 0.5, 0, 0.3316], ["Sn", "2c", 0.5, 0.5, 0]], "relaxed_in": "r²SCAN", "before_relaxation": {"source": "a calculated one from the Alexandria database", "space_group": "Immm", "cell": {"a": 4.374, "b": 8.319, "c": 13.196}, "sites": [["Mg", "4g", 0, 0.2347, 0], ["Mg", "8l", 0, 0.2571, 0.3313], ["Ga", "2b", 0, 0.5, 0.5], ["Ga", "4i", 0, 0, 0.1695], ["Ga", "4j", 0.5, 0, 0.3311], ["Sn", "2c", 0.5, 0.5, 0]]}}, "values": {"formation_energy_eV_per_atom": -0.111, "energy_above_hull_meV_per_atom": 78, "cohesive_energy_eV_per_atom": 2.42, "band_gap_eV": 0.0, "states_at_fermi_level_per_eV_per_atom": 0.32, "unenhanced_sommerfeld_coefficient_mJ_per_K2_per_mol_of_atoms": 0.74, "density_g_per_cm3": 4.41, "volume_Å3_per_atom": 19.26, "magnetic_order": "none", "formation_energy_with_spin_orbit_eV_per_atom": -0.111, "band_gap_with_spin_orbit_eV": 0.0, "states_at_fermi_level_with_spin_orbit_per_eV_per_atom": 0.31, "dimensions_of_bonding": 3, "is_polar": false, "nearest_neighbours_Å": {"Mg–Ga": 2.89, "Mg–Sn": 3.05}, "neighbours": {"Mg1": "6 Ga (2 at 2.89, 2 at 2.93 and 2 at 3.10 Å), 2 Sn at 3.08 Å and 4 Mg at 3.08 Å [cuboctahedron]", "Mg2": "7 Ga at 2.91 to 3.03 Å, 4 Mg (2 at 3.02 and 2 at 3.08 Å) and 1 Sn at 3.05 Å [cuboctahedron]", "Ga1": "8 Mg (4 at 2.89 and 4 at 2.96 Å) and 4 Ga at 3.09 Å [cuboctahedron]", "Ga2": "8 Mg (2 at 2.93, 4 at 2.94 and 2 at 2.98 Å) and 4 Ga (2 at 3.01 and 2 at 3.09 Å) [cuboctahedron]", "Ga3": "8 Mg (2 at 2.91, 4 at 3.03 and 2 at 3.10 Å), 2 Ga at 3.01 Å and 2 Sn at 3.08 Å [cuboctahedron]", "Sn": "8 Mg (4 at 3.05 and 4 at 3.08 Å) and 4 Ga at 3.08 Å [cuboctahedron]"}, "lowest_mixture_of_other_formulas": [{"formula": "MgGa", "space_group": "Cmcm", "share_of_atoms": 0.5, "formation_energy_eV_per_atom": -0.173, "structure_is_by_analogy": true}, {"formula": "MgGa2", "space_group": "P6_3/mmc", "share_of_atoms": 0.25, "formation_energy_eV_per_atom": -0.149, "structure_is_from": "the Materials Project"}, {"formula": "Mg2Sn", "space_group": "Fm-3m", "share_of_atoms": 0.25, "formation_energy_eV_per_atom": -0.26, "structure_is_from": "the Materials Project"}], "energy_above_that_mixture_meV_per_atom": 78}, "notes_on_the_results": {"notes": ["Another structure of this formula, one from Alexandria in space group C2/m, lies 3 meV per atom below the crystal, which counts as a tie, and has nearly the same volume.", "No moments survive from a start with parallel spins."]}, "run_times": {"relaxation_and_ground_state": ["The learned potential PET-MAD, first guess at the structure, which DFT may not use (12 atoms): 10 s on 4 vCPUs (AMD EPYC).", "r²SCAN single point, 3 runs (12 atoms): from 7 s (48 k-points, spin-polarised) to 12 s (135 k-points, spin-polarised, light settings) on 4 vCPUs (AMD EPYC), summing to 26 s.", "r²SCAN single point (12 atoms, 400 k-points): 11 s on 16 vCPUs (Intel Xeon).", "r²SCAN relaxation (12 atoms, 189 k-points, 5 steps): 9 s on 16 vCPUs (Intel Xeon).", "r²SCAN single point with band energies (12 atoms, 189 k-points, bands at 166 k-points): 17 s on 16 vCPUs (Intel Xeon).", "r²SCAN single point with density of states (12 atoms, 128 k-points, 1,024-point k-mesh for the density of states): 21 s on 16 vCPUs (Intel Xeon).", "r²SCAN+SOC single point with density of states (12 atoms, 128 k-points, 1,024-point k-mesh for the density of states): 45 s on 16 vCPUs (Intel Xeon).", "Together these used 30 vCPU-minutes."]}}